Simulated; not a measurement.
{"series": "SiCl* + H* → HCl* + Si* on CoSi(100)", "what_changes": "the layer that covers the face", "about": "These values are gathered from the members' own records, and the series may have further members that aren't given here. A pair of members is compared in the methods that have both. The methods disagree on it if two put it in opposite orders, each by more than any stated margin, and it's otherwise too close to tell if one is within that margin. Signs are counted likewise. A percentage is null where the mean size is within the margin. Agreement between methods doesn't show that they're right.", "quantities": [{"quantity": "the top above the reactants, in eV", "methods_and_checks": ["Plane-wave PAW DFT. rev-vdW-DF2 made the structures and vibrations, from starts that learned potentials proposed, and r²SCAN+rVV10, optB88-vdW and RPBE are single points on those structures. optB88-vdW is close kin to rev-vdW-DF2, so their agreement shows little. RPBE has no dispersion, so it binds large fragments too weakly, to the slab and to each other. A star marks what is adsorbed. Energies are electronic, with no zero-point energy unless they say so. PET-MAD ran with D3 dispersion. A covered cell keeps its whole layer, and no barrier to getting through that is counted. Against 15 barriers of small molecules on Ru, Rh, Ir and NiAl, derived from measurements (three are those of functionals that match molecular beams, one of them RPBE), the mean absolute error was 0.41 eV (46% of the mean size) in rev-vdW-DF2, 0.50 (55%) in r²SCAN+rVV10, 0.35 (39%) in optB88-vdW and 0.16 (18%) in RPBE. On average rev-vdW-DF2 put the 7 from the gas 0.56 eV (77%) too low, the 5 splittings on the surface 0.29 eV (31%) too low and the 3 recombinations 0.28 eV (22%) too high. In rev-vdW-DF2, 29 differences between them of over 0.2 eV (0.87 on average) were 58% off, and 86% had the right sign. So rev-vdW-DF2 missed our pass mark (0.2 eV and 25%, with differences under 50% off and 85% right in sign). RPBE met it. Trends between faces are barely tested. No measured case had a halogen, a precursor or a large ligand, or was on Mo or a silicide. That check is of clean faces. Among spectators only two values were checked, water's binding among O on Ru and CO's barrier to burning among O on Rh (with 0.44 of a layer, against the measured 0.5), and the mean absolute error was 0.18 eV (20% of the mean size) in rev-vdW-DF2, 0.33 (37%) in r²SCAN+rVV10, 0.18 (21%) in optB88-vdW and 0.27 (30%) in RPBE. These are too few for a pass."], "members": [{"member": "none", "rev-vdW-DF2": 1.04, "r²SCAN+rVV10": 1.12, "optB88-vdW": 1.07, "RPBE": 1.06}, {"member": "Si*, 19 in the cell, or 16.2 a nm²", "note": "Its own record lists doubts. ", "r²SCAN+rVV10": 2.89, "optB88-vdW": 2.69, "RPBE": 2.41}]}]}